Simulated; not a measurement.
{"film": "amorphous In–Ga–Zn oxide (In:Ga:Zn = 3:1:1)", "defect": "one H in an oxygen vacancy", "method": "Plane-wave PAW DFT in VASP 6.6.1, with the potentials In_d, Ga_d_GW, Zn, O and H, at 450 eV, in a periodic amorphous cell of about 72 metal atoms, made self-consistent at the one k-point (¼, ¼, ¼). Each run begins with a rough one in PBEsol, which in a charged cell gives a BRMIX warning, as it starts from neutral atoms. Every run is a single point at a structure that r²SCAN relaxed in our DFT code, in a cell that a learned potential had quenched. A defect's structure is a minimum from a search about one site. It needn't be the lowest there, nor its charge the stable one. The cell has one defect for about 100 O, and a uniform background cancels any charge. Its O are matched to the perfect film's by the least movement, which also names any vacant site, and a distance from the defect is from the nearest of that site and its H. r²SCAN and LAK are meta-GGAs, and HSE06 is a screened hybrid. A hyperfine coupling, as ESR or ENDOR sees it, is between the cell's one unpaired electron and a nucleus, with the atoms at rest, scalar relativity and no spin–orbit coupling. It has an isotropic (Fermi contact) part and a dipolar one, and its principal values include both. The core's polarisation is included for O, and left out for the metals. The nuclear g-factors are 5.586 for ¹H, −0.758 for ¹⁷O, 1.231 for ¹¹⁵In, 1.344 for ⁶⁹Ga and 0.350 for ⁶⁷Zn, from PySCF's table. An atom's spin is that within its own sphere, so the atoms' spins add up to less than one, and H's small sphere holds only about 37% of a neutral H atom's. The spread is the share of the atoms over which the spin lies, by the participation ratio of their spins' sizes. The pattern's standard deviation is that in field of all the ESR lines together, resolved splittings included, from the couplings of all the cell's In, Ga and H, taken as those isotopes, over all directions, at a g of 2 and in a much greater field. It isn't one line's width, and where one nucleus gives most of it, ESR may see separate lines. In, Ga and Zn count as bonded to O within 2.65, 2.35 and 2.5 Å, and to H within 2.45, 2.2 and 2.25, and H to O within 1.3.", "film's_making": "The film is modelled by 8 cubic, periodic and stoichiometric cells of 168 atoms, with no surface and no hydrogen of their own. A learned potential cooled each from a melt, at 10 K/ps from 1,900 to 700 K, at no pressure. r²SCAN relaxed the cells to zero pressure, though a cube keeps a shear stress of about 1 GPa, and aged them: it put a vacancy (neutral, and +2) or a proton at each O, or a hydride beside each metal atom, relaxed, undid that and relaxed again, and kept any form that was over 0.04 eV lower with no O–O or metal–metal bond. A wider search can still find lower ones. A sputtered or ALD film isn't made so, and its structure may differ.", "known_errors": "Such a form is almost never the stable one, and many sites have none. Of about 2,100, 99% lay over the mean of the two neighbouring charges in HSE06, and a neutral H atom by 1.7 to 3.2 eV. In eight small radicals in r²SCAN, each element's largest principal values were on average within 3% of those of PySCF with all electrons. In another, whose spin lies in a p orbital of O, r²SCAN's isotropic part there was 50% too large, and HSE06's 4%. At a Zn with spin in its d shell, the core's term that is left out can exceed the isotropic coupling. In six defects' cells in r²SCAN, four k-points moved the largest isotropic coupling by at most 3%, though in three the gap closed, so a larger cell, which wasn't tried, might not hold the electron so. LAK's and HSE06's values are at r²SCAN's structure, and would differ at their own. No second code has repeated a film.", "lab_check": "Against the largest principal values at ten nuclei, of interstitial Zn in ZnSe, H in CaF₂, muonium in MgO and the radicals ZnH, GaO and InO, HSE06's median miss was 5%, with eight within 30%, which passes our bars of 15% and three quarters. r²SCAN's was 5%, and LAK's 6%. But the only Ga and In among them, in GaO and InO, were 46 and 68% too small in HSE06, 30 and 44% in r²SCAN, and 10 and 12% in LAK. We found no measured coupling of a vacancy, or in a film.", "series": "Hyperfine couplings: single H atoms in oxygen vacancies in amorphous In–Ga–Zn oxide (In:Ga:Zn = 3:1:1)", "cell": {"name": "cell 4, site 144", "atoms_with_no_defect": "In42 Ga14 Zn14 O98", "side_Å": 13.01, "film's_density_g/cm³": 6.27}, "charge": "0", "hydrogen_is": "H on metal", "metals_about_the_vacant_site_in_the_perfect_film": "InZn3", "atoms_within_4_Å_of_the_defect_or_described_below,_by_their_numbers_in_this_cell,_xyz_in_Å": "the vacant site: -0.21 0.48 0.21; H 167: 0.00 0.00 0.00; Zn 57: -0.69 -0.61 -1.39; Zn 56: 1.46 0.22 1.35; In 23: -1.60 0.42 1.91; O 92: 0.23 0.74 2.84; O 125: 2.51 0.94 -0.08; O 154: -1.57 -1.71 1.35; O 117: -0.27 2.78 -1.21; Zn 65: 1.50 2.61 -0.18; O 139: 0.77 0.02 -2.72; Zn 64: 2.36 -0.48 -1.59; In 14: -2.32 2.53 -0.13; O 126: 1.87 -1.56 1.95; O 103: -2.64 -0.28 -1.75; O 80: -1.71 2.76 1.86; O 102: -0.95 -2.53 -1.83; Zn 68: 0.67 1.93 -2.79; In 9: 0.11 -2.63 2.41; O 97: 1.29 3.43 1.56; O 94: 2.99 -2.06 -0.67; In 21: -1.76 -3.54 -0.16; In 22: -2.37 3.05 3.95; In 17: -0.45 4.69 2.07; O 116: -4.29 1.86 -0.19", "about_this_form": ["This form is a separate and much higher structure, and not the next lower charge's form with one electron fewer.", "In r²SCAN this form's highest filled level lies over the conduction edge or within 0.3 eV of it, so in a larger cell the band may take its electrons."], "electrons": "one more than O²⁻, OH⁻, H⁻ and H₂ need", "spin's_spread": {"r²SCAN": 0.06, "LAK": 0.057, "HSE06": 0.052}, "atom_with_the_most_spin_in_its_sphere": {"r²SCAN": "In 23", "LAK": "In 23", "HSE06": "In 23"}, "nuclei,_which_are_any_H_and_the_atoms_with_the_most_spin_or_contact_density": [{"nucleus": "¹H of atom 167", "neighbours_(and_how_many_O_each_metal_has)": "Zn at 1.67 Å (3 O), Zn at 2.00 Å (4 O); nearest O at 2.68 and 2.69 Å", "spin_in_s,_p_and_d": {"r²SCAN": "0.024 0.000 0.000", "LAK": "0.022 0.000 0.000", "HSE06": "0.021 0.000 0.000"}, "isotropic_coupling_MHz": {"r²SCAN": 93.3, "LAK": 87.8, "HSE06": 81.3}, "principal_values_MHz": {"r²SCAN": [91.0, 91.9, 96.9], "LAK": [85.5, 86.3, 91.6], "HSE06": [78.7, 79.4, 85.7]}}, {"nucleus": "¹¹⁵In of atom 23", "neighbours": "O at 2.07, 2.15, 2.21 and 2.34 Å; nearest metal In at 3.02 Å", "from_the_defect_Å": 2.2, "in_the_perfect_film": "O at 2.08, 2.08, 2.17, 2.18 and 2.36 Å; nearest metal Zn at 3.01 Å", "moved_from_there_Å": 0.19, "spin_in_s,_p_and_d": {"r²SCAN": "0.072 0.045 0.006", "LAK": "0.077 0.054 0.004", "HSE06": "0.083 0.046 0.007"}, "isotropic_coupling_MHz": {"r²SCAN": 2263, "LAK": 2283, "HSE06": 2367}, "principal_values_MHz": {"r²SCAN": [2209, 2214, 2365], "LAK": [2220, 2227, 2401], "HSE06": [2309, 2314, 2477]}}, {"nucleus": "¹⁷O of atom 80", "neighbours_(and_how_many_O_each_metal_has)": "In at 2.08 Å (4 O), In at 2.21 Å (5 O), In at 2.32 Å (6 O), In at 2.34 Å (4 O)", "from_the_defect_Å": 3.19, "in_the_perfect_film": "In at 2.16 Å (6 O), In at 2.18 Å (5 O), In at 2.19 Å (5 O), In at 2.37 Å (6 O)", "moved_from_there_Å": 0.13, "spin_in_s,_p_and_d": {"r²SCAN": "0.014 0.101 0.000", "LAK": "0.014 0.106 0.000", "HSE06": "0.015 0.104 0.000"}, "isotropic_coupling_MHz": {"r²SCAN": -125, "LAK": -126, "HSE06": -132}, "principal_values_MHz": {"r²SCAN": [-105, -105, -164], "LAK": [-108, -108, -164], "HSE06": [-111, -111, -174]}}, {"nucleus": "¹¹⁵In of atom 14", "neighbours": "O at 2.07, 2.08, 2.09 and 2.33 Å; nearest metal Ga at 2.94 Å", "from_the_defect_Å": 2.96, "in_the_perfect_film": "O at 2.12, 2.16, 2.17, 2.19, 2.26 and 2.28 Å; nearest metal In at 3.11 Å", "moved_from_there_Å": 2.06, "spin_in_s,_p_and_d": {"r²SCAN": "0.070 0.036 0.006", "LAK": "0.072 0.040 0.004", "HSE06": "0.080 0.036 0.007"}, "isotropic_coupling_MHz": {"r²SCAN": 2212, "LAK": 2124, "HSE06": 2289}, "principal_values_MHz": {"r²SCAN": [2166, 2171, 2300], "LAK": [2071, 2077, 2224], "HSE06": [2238, 2245, 2384]}}, {"nucleus": "¹⁷O of atom 116", "neighbours_(and_how_many_O_each_metal_has)": "Ga at 1.90 Å (5 O), Ga at 1.90 Å (4 O), In at 2.09 Å (4 O)", "from_the_defect_Å": 4.33, "in_the_perfect_film": "Ga at 1.89 Å (4 O), Ga at 1.90 Å (4 O), In at 2.17 Å (6 O), In at 2.47 Å (6 O)", "moved_from_there_Å": 0.23, "spin_in_s,_p_and_d": {"r²SCAN": "0.008 0.037 0.000", "LAK": "0.008 0.041 0.000", "HSE06": "0.008 0.036 0.000"}, "isotropic_coupling_MHz": {"r²SCAN": -71.4, "LAK": -72.4, "HSE06": -75.7}, "principal_values_MHz": {"r²SCAN": [-63.8, -64.1, -86.2], "LAK": [-64.9, -65.1, -87.1], "HSE06": [-67.7, -68.3, -91.2]}}, {"nucleus": "¹¹⁵In of atom 22", "neighbours": "O at 2.11, 2.14, 2.15, 2.17 and 2.21 Å; nearest metal In at 3.14 Å", "from_the_defect_Å": 5.03, "in_the_perfect_film": "O at 2.09, 2.12, 2.14, 2.19 and 2.30 Å; nearest metal In at 3.10 Å", "moved_from_there_Å": 0.11, "spin_in_s,_p_and_d": {"r²SCAN": "0.004 0.002 0.001", "LAK": "0.004 0.002 0.001", "HSE06": "0.004 0.002 0.001"}, "isotropic_coupling_MHz": {"r²SCAN": 136, "LAK": 105, "HSE06": 116}, "principal_values_MHz": {"r²SCAN": [132, 133, 142], "LAK": [102, 102, 112], "HSE06": [112, 112, 122]}}, {"nucleus": "¹¹⁵In of atom 17", "neighbours": "O at 2.10, 2.15, 2.16, 2.20, 2.25 and 2.32 Å; nearest metal In at 3.14 Å", "from_the_defect_Å": 4.61, "in_the_perfect_film": "O at 2.11, 2.16, 2.17, 2.22, 2.24 and 2.37 Å; nearest metal In at 3.10 Å", "moved_from_there_Å": 0.06, "spin_in_s,_p_and_d": {"r²SCAN": "0.003 0.002 0.002", "LAK": "0.003 0.002 0.002", "HSE06": "0.003 0.002 0.002"}, "isotropic_coupling_MHz": {"r²SCAN": 95, "LAK": 76, "HSE06": 79}, "principal_values_MHz": {"r²SCAN": [91, 91, 103], "LAK": [71, 72, 84], "HSE06": [74, 75, 87]}}], "ESR_pattern's_standard_deviation_mT": {"whole": {"r²SCAN": 325.5, "LAK": 320.6, "HSE06": 338.5}, "without_the_nucleus_that_adds_most": {"r²SCAN": 228.1, "LAK": 218.7, "HSE06": 235.6}}, "run_times": ["r²SCAN single point with spin, and hyperfine couplings, in VASP (168 atoms): 2,602 s on 16 vCPUs (AMD EPYC).", "LAK single point with spin, and hyperfine couplings, in VASP (168 atoms): 3,442 s on 16 vCPUs (AMD EPYC).", "HSE06 single point with spin, and hyperfine couplings, in VASP (168 atoms): 3,476 s on 32 vCPUs (AMD EPYC)."]}